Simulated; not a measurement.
{"formula": "Ba3Si2", "space_group": "P4_32_12", "property": "relaxed structure and formation energy", "method": {"name": "r²SCAN", "program": "dft", "known_error": "On alloys and other crystals with few anions or none in our tests, it missed measured formation enthalpies by 0.05 eV per atom and volumes by 1.5% on average. Its competing phases and elements may have used any of our builds. Put on one zero, their energies agreed within 0.13 meV per atom in nine of ten, but about one magnetic run in fifty ended in another state."}, "notes": ["A learned potential took the relaxation's first steps, and DFT finished it. No distortion of lower symmetry was looked for, except any that an order of spins or orbitals brings, so the crystal may be unstable against one.", "The hull is built from a list of measured and predicted phases of these elements, in the same method. Most of those were relaxed by a learned potential and then loosely by DFT, which in a few left the potential's cell as it was.", "A label such as Ba1 counts that element's sites, in the structure's order.", "The formation energy is relative to bcc Ba and diamond Si.", "Our list of phases has no other structure of this formula, so none was compared."], "caution": "Some of these results are doubtful; see the notes after them.", "structure": {"cell": {"a": 6.297, "c": 17.064}, "sites": [["Ba", "4a", 0.1681, 0.1681, 0], ["Ba", "8b", 0.0764, 0.3512, 0.388], ["Si", "8b", 0.0756, 0.1445, 0.7929]], "relaxed_in": "r²SCAN", "before_relaxation": {"source": "a guess, made by putting other elements into another crystal's structure, and relaxing or resizing it with learned potentials", "space_group": "P4_32_12", "cell": {"a": 6.267, "c": 16.888}, "sites": [["Ba", "4a", 0.1618, 0.1618, 0], ["Ba", "8b", 0.0705, 0.353, 0.3859], ["Si", "8b", 0.0721, 0.1436, 0.7923]]}}, "values": {"formation_energy_eV_per_atom": -0.484, "energy_above_hull_meV_per_atom": 0, "cohesive_energy_eV_per_atom": 3.57, "band_gap_eV": 0.54, "gap_is_direct": false, "least_direct_gap_eV": 0.62, "density_g_per_cm3": 4.6, "volume_Å3_per_atom": 33.83, "magnetic_order": "none", "dimensions_of_bonding": 3, "is_polar": false, "nearest_neighbours_Å": {"Si–Si": 2.45, "Ba–Si": 3.36}, "neighbours": {"Ba1": "6 Si (2 at 3.48, 2 at 3.58 and 2 at 3.74 Å) and 8 Ba at 3.49 to 4.41 Å", "Ba2": "6 Si at 3.36 to 3.69 Å and 9 Ba at 3.49 to 4.54 Å", "Si": "1 Si at 2.45 Å and 9 Ba at 3.36 to 3.74 Å"}, "lowest_mixture_of_other_formulas": [{"formula": "Ba2Si", "space_group": "Pnma", "share_of_atoms": 0.6, "formation_energy_eV_per_atom": -0.448, "structure_is_from": "the Materials Project"}, {"formula": "BaSi", "space_group": "Cmcm", "share_of_atoms": 0.4, "formation_energy_eV_per_atom": -0.531, "structure_is_from": "the Materials Project"}], "energy_above_that_mixture_meV_per_atom": -3}, "notes_on_the_results": {"notes": ["With a gap as narrow as this crystal's, r²SCAN can put the wrong valley lowest, as it does in Ge.", "The relaxed crystal is itself among the listed phases, one built by analogy with a form of Ba₃Sn₂.", "No moments survive from a start with parallel spins.", "The band gap is indirect, from a point near k = (0.23, 0.18, 0) to a point near k = (0.33, 0.33, 0). At their nearest, the two edges' k-points lie 0.18 Å⁻¹ apart. The least direct gap lies at a point near k = (0.23, 0.22, 0). Here k is in the reciprocal axes of the conventional cell.", "At its size, the gap in r²SCAN is typically 20 to 40% too narrow, by our tests, and can be under half the real one."]}, "run_times": {"relaxation_and_ground_state": ["The learned potential PET-MAD, first guess at the structure, which DFT may not use (20 atoms): 16 s on 4 vCPUs (AMD EPYC).", "r²SCAN single point, 2 runs (20 atoms): 27 s (72 k-points) and 34 s (16 k-points, spin-polarised) on 4 vCPUs (AMD EPYC).", "r²SCAN relaxation (20 atoms, 32 k-points, 5 steps): 14 s on 16 vCPUs (AMD EPYC).", "r²SCAN single point with band energies, 3 runs (20 atoms, 32 k-points): from 13 s (bands at 24 k-points) to 24 s (bands at 44 k-points) on 16 vCPUs (AMD EPYC), summing to 57 s.", "Together these used 24 vCPU-minutes."]}}